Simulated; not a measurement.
{"formula": "Sc2NiPt2Cu", "space_group": "Ibam", "property": "Bader charges", "method": {"name": "r²SCAN, with Bader's analysis of the density", "program": "our DFT code", "known_error": "In our tests on over 100 crystals, our DFT code's and VASP's mean charges of an element differed by 0.01 e in the median, and by about 0.3 e at most, in perchlorates, where our DFT code's match a calculation with all the electrons."}, "notes": ["A Bader charge is not an oxidation state: in a salt it's usually smaller, and in an alloy it also counts how the atoms share the space.", "Our own script averages the atoms' charges, and gives any maximum of the density on a bond between two like atoms of a non-metal or metalloid to those atoms.", "Electrons between the atoms, as in an electride, count as an atom's unless the density has a maximum there.", "The values leave out spin–orbit coupling."], "values": {"mean_charges_e": {"Sc": 1.67, "Ni": -0.07, "Pt": -1.65, "Cu": 0.03}, "mean_basin_volumes_Å3": {"Sc": 10.5, "Ni": 13.0, "Pt": 25.4, "Cu": 12.8}}, "structure": {"cell": {"a": 5.345, "b": 13.662, "c": 5.348}, "sites": [["Sc", "8j", 0.2453, 0.328, 0], ["Ni", "4a", 0, 0, 0.25], ["Pt", "8j", 0.2458, 0.1281, 0], ["Cu", "4b", 0.5, 0, 0.25]], "relaxed_in": "r²SCAN", "starting_structure": "a calculated one from the Alexandria database"}, "ground_state": {"method": "r²SCAN", "program": "our DFT code", "energy_above_hull_meV_per_atom": 59, "magnetic_order": "none"}, "run_times": {"this_property": ["Our DFT code, r²SCAN single point with Bader charges (12 atoms, 480 k-points): 22 s on 16 vCPUs (Intel Xeon)."]}}